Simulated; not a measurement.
{"formula": "Nb2CrB2", "space_group": "P4/mbm", "property": "magnetocrystalline anisotropy and orbital moments", "method": {"name": "r²SCAN with spin–orbit coupling, in the projected form, by second variation, summed by tetrahedra, without the spins' canting", "program": "dft", "known_error": "On 20 ferromagnetic metals in our tests, given their measured structures and orders, it had the measured easy direction for 16 and the anisotropy constant within a factor of two for 10, but another order can reverse its sign. r²SCAN has no unique form for spins that can tilt. On 60 random magnets with small cells, in the DFT code but with smearing, older PAW data and coarser k-meshes, the spin–orbit part in its multicollinear form, which we trust less, differed from the projected form's by a median of 21%, and had the other sign for 6."}, "notes": ["The anisotropy is for 0 K, and includes the dipolar energy. We haven't tested the orbital moments against measurements.", "The remaining notes are on the crystal's structure and ground state.", "r²SCAN puts the magnetic metals Cr, Fe and Co too low in energy beside many of their compounds, so one that has been made can seem unstable, most of all where that element is among its competing phases."], "caution": "The crystal's structure or ground state is in some doubt; see the notes after the results.", "structure": {"cell": {"a": 5.937, "c": 3.24}, "sites": [["Nb", "4g", 0.1811, 0.6811, 0], ["Cr", "2b", 0, 0, 0.5], ["B", "4h", 0.39, 0.89, 0.5]], "relaxed_in": "r²SCAN", "starting_structure": "a calculated one from the Materials Project"}, "values": {"anisotropy_constant_MJ_per_m3": -0.21, "anisotropy_energy_meV_per_magnetic_atom": -0.073, "easy_plane_at_right_angles_to": "c", "direction_is_clear_of_the_k_point_error": true, "orbital_moments_μB": {"spins along c": {"Nb": -0.004, "Cr": 0.005}, "spins along a": {"Nb": -0.003, "Cr": 0.004}}}, "ground_state": {"method": "r²SCAN", "program": "dft", "energy_above_hull_meV_per_atom": 23, "magnetic_order": "ferromagnetic", "kind_of_order_is_decided_in_this_method": false}, "notes_on_the_results": {"notes": ["Spin–orbit coupling is added to the collinear state by second variation. In r²SCAN the spin moments within atomic spheres are Nb −0.06, Cr 0.36 μB.", "The spins lie in the plane at right angles to c. Along c they cost 0.073 meV per magnetic atom more, so K = −0.206 MJ/m³, to within about 0.020 from the k-points and how they are summed.", "In meV per magnetic atom, the energy along a less that along c is made of −0.066 from spin–orbit coupling in second variation with smearing, −0.007 from removing the smearing and +0.000 from the dipolar fields between the atoms (without a sample's shape). Half the change in each element's spin–orbit energy is Nb −0.041, Cr −0.026, B +0.000. That splits what two elements cause together equally between them, and would add up to the first part if second order were exact.", "Orbital moments are means over a site's atoms, projected on orthogonalised (Löwdin) atomic orbitals, in second variation, and positive where parallel to the atom's spin.", "The dipolar part is summed over the spin density of the run without spin–orbit coupling. It leaves out each atom's field on itself, taking an atom to be all the points that lie nearest to it.", "In its projected form, r²SCAN sees the spin density only along the direction that is being tested, so a tilt of the spins away from that direction has no exchange field. Symmetry lets the spins cant when they lie along some of these directions. The projected form leaves out the energy of that canting, which can exceed the whole anisotropy, and reverse its sign.", "The finest k-mesh has 3,456 points. The directions' energies are summed on it by tetrahedra, which have no smearing but converge more slowly with the k-mesh. The density, the spin and orbital moments and the elements' shares have a Gaussian smearing of 0.1 eV. The PAW data and the cutoff, of 528 eV, are the defaults of the DFT code.", "The remaining notes are on the crystal's structure and ground state.", "The magnetic order is undecided, since the lowest states are too close to rank with confidence. DFT often gives a metal weak moments that the real one lacks, so this one's may not be real."]}, "run_times": {"this_property": ["r²SCAN single point (10 atoms, 432 k-points, spin-polarised): 32 s on 4 vCPUs (Intel Xeon).", "NumPy and SciPy, dipolar sum over the spin density: 7 s on 4 vCPUs (Intel Xeon).", "r²SCAN single point with force-theorem magnetic anisotropy, continued from the converged state (10 atoms, 432 k-points, 3,456-point k-mesh for the non-self-consistent bands, spin-polarised): 3.5 min on 4 vCPUs (Intel Xeon).", "Together these used 17 vCPU-minutes."]}}